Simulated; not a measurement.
{"material": "amorphous Sb₃₅Se₆₅", "family": "infrared chalcogenide glasses", "design": {"base": "Sb", "second": "Se", "second_percent": 65, "third": null, "third_percent": 0, "fourth": null, "fourth_percent": 0}, "nominal_atomic_percent": {"Sb": 35.0, "Se": 65.0}, "method": "A learned potential (a NEP) made 4 melts of about 99 atoms at 1400 K. The DFT code then cooled them on r²SCAN+rVV10's own forces, from 1200 to 300 K at 14 K/ps under 0.3 GPa, at Γ, with large-core PAW datasets, a cutoff of 300 eV, a smearing of 0.15 eV, steps of 10 fs and a loose convergence of the electrons. It then relaxed the atoms and the volume at 0 K, with its usual datasets. The load was chosen to bring six trial glasses near their measured densities when a learned potential cooled them. So fast a quench leaves more disorder than a real glass has, and the composition may really crystallise or unmix. The DFT code calculated the cells in r²SCAN+rVV10 at Γ, without spin. A cell counts as relaxed if no force is over 0.15 eV/Å. A learned potential proposes how the ions follow a strain or a field, and directions in which it slides are pinned. That can leave one cell's modulus a fifth too high. The moduli are Voigt's averages, an upper bound. Neighbours are counted within 0.4 Å of the sum of their covalent radii but not across four-membered rings, and their means are over the atoms. The mean bond length averages each kind of bond's median. The formation energy is from the elements' crystals, in the same build and at the same cutoff but on their own k-meshes, with no correction. The electrons' responses are plain r²SCAN's. ε∞ and the Born charges are by perturbation theory, on a shifted 2×2×2 mesh. The spectrum is the DFT code's, of independent electrons on a 2×2×2 mesh, with the empty bands raised by HSE06's shift. Tauc's line is fitted where α is 100,000 to 400,000 per cm. The index is at 1550 nm, from that spectrum alone. The index leaves out the defects' absorption, below the Tauc gap or under 0.25 eV in r²SCAN. From that cut up to the foot of the range of Tauc's fit, or to 0.2 eV above the cut if that is higher, ε₂ is capped by a curve of Tauc's form, (1 − cut/E)², which is scaled to meet the spectrum there, so that ε₂ falls to zero with no step. That shape is a choice. The index's standard error holds the cut and the cap still. A nearly gapless cell's index can be a fifth from the others'. In plain r²SCAN the mean gap of the cells is 1.25 eV at Γ, but 1.16 eV on the spectrum's mesh, so a gap at Γ can overstate a cell's band gap.", "check_against_measurements": "None of these values has been checked against measurements.", "density_g_per_cm3": {"mean": 5.028, "standard_error": 0.041, "cells": 4}, "youngs_modulus_gpa": null, "refractive_index": {"mean": 3.085, "standard_error": 0.04, "cells": 4}, "static_dielectric_constant": {"mean": 20.52, "standard_error": 1.181, "cells": 4}, "tauc_gap_ev": {"mean": 1.497, "standard_error": 0.046, "cells": 4}, "mean_coordination": {"mean": 2.405, "standard_error": 0.014, "cells": 4}, "mean_bond_length_angstrom": {"mean": 2.598, "standard_error": 0.002, "cells": 4}, "formation_energy_ev_per_atom": {"mean": -0.155, "standard_error": 0.001, "cells": 4}, "reuss_lower_bound_on_youngs_modulus_gpa": null, "neighbours": {"Sb": {"Se": {"number": 3.072, "median_distance_angstrom": 2.626}}, "Se": {"Sb": {"number": 1.65, "median_distance_angstrom": 2.626}, "Se": {"number": 0.397, "median_distance_angstrom": 2.367}}}, "spectrum": {"note": "Near and below the gap it includes the defect states that so fast a quench leaves. There one cell's transition can dominate, and so coarse a mesh can exaggerate it.", "photon_energy_ev": [0.5, 1.0, 1.5, 2.0, 2.5, 3.0, 3.5, 4.0, 4.5], "epsilon_2": [0.0, 0.0, 0.205, 2.881, 7.515, 11.126, 12.707, 12.795, 11.822]}, "each_cells_hse06_gap_between_levels_at_gamma_ev": [1.804, 1.466, 1.645, 1.743], "hse06_shift_of_the_spectrum_ev": 0.423, "each_cells_refractive_index": [3.103, 3.182, 3.065, 2.989], "notes_on_the_results": {"why_null": "Values of youngs_modulus_gpa and reuss_lower_bound_on_youngs_modulus_gpa that aren't known to be sound are left out.", "remarks": ["HSE06's highest filled and lowest empty levels at Γ may be a defect's.", "HSE06's shift is how much further apart it puts the six levels on each side of the gap, on average, than r²SCAN does.", "Tauc's line is fitted to the cells' mean r²SCAN spectrum of independent electrons, raised by HSE06's shift, where α is 100,000 to 400,000 cm⁻¹.", "The cells that have a spectrum have a mean density of 5.028 g/cm³.", "The index depends on the place and the shape of its cut. With a linear ramp from 0.2 eV below the cut to 0.2 eV above it, in place of the cap, it would be 3.088."]}, "run_times": ["melt and quench on a learned NEP in LAMMPS, and an anneal on PET-MAD-S 1.6, of which only 4 hot melts are used here, 6 runs (97 to 102 atoms): 895 to 1,248 s each on 4 vCPUs (AMD EPYC).", "r²SCAN+rVV10 dynamics in the DFT code, for one of a quench's four stages, 16 runs (97 to 102 atoms): 2,012 to 8,867 s each on 16 vCPUs (AMD EPYC, Intel Xeon).", "r²SCAN+rVV10 relaxation, 4 runs (97 to 102 atoms): 119 to 340 s each on 8 vCPUs (Intel Xeon).", "r²SCAN+rVV10 elastic constants in the DFT code, with the ions' moves proposed by the learned potential PET-MAD-S 1.6, 4 runs (97 to 102 atoms): 197 to 415 s each on 16 vCPUs (AMD EPYC, Intel Xeon).", "r²SCAN optical spectrum and HSE06 levels in the DFT code, 4 runs (97 to 102 atoms): 212 to 313 s each on 16 vCPUs (AMD EPYC, Intel Xeon).", "r²SCAN response to a field in the DFT code, 4 runs (97 to 102 atoms): 443 to 1,231 s each on 16 vCPUs (AMD EPYC, Intel Xeon).", "r²SCAN+rVV10 force constants in the DFT code, along moves proposed by the learned potential PET-MAD-S 1.6, 4 runs (97 to 102 atoms): 129 to 328 s each on 16 vCPUs (AMD EPYC, Intel Xeon)."]}